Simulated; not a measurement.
{"formula": "NbMoS4", "space_group": "Pm", "property": "one free layer's structure and bands, and the energy to peel it off the crystal", "method": {"name": "r²SCAN+rVV10, with HSE06 for the gap that is marked so", "program": "dft", "known_error": "Layers with moments or a Hubbard U are all but untested against measurement, and in our tests of r²SCAN+rVV10 on others its exfoliation energies lay within the wide scatter of measurements for three crystals and 35% under the one measurement for a fourth, the gaps of 11 monolayers were on average a fifth narrower than tunnelling spectra give on a substrate (which itself narrows them), and the ionisation energies of three dichalcogenides were within 0.15 eV of the usual values on a substrate, so that with the narrow gaps their affinities came out 0.4 to 0.6 eV too large, while wide-gap BN's ionisation energy was 1.5 eV too small. Those tests were all without HSE06."}, "notes": ["The gap is called direct or indirect in the zone of the layer's magnetic cell.", "Here k is in the reciprocal vectors of the layer's cell.", "The layer's values leave out spin–orbit coupling.", "The free layer keeps the order of spins that it has within the crystal, and no other was tried.", "The shortest contact between the crystal's layers is S–S.", "The layer was relaxed with about 14 Å of vacuum between its images, keeping its symmetry, and wasn't tested for distortions or unstable vibrations. Its cell is converged to about 0.3% by its stress, with any steps made between relaxations in fixed cells.", "The space group and the ground state are the bulk crystal's, as are the sizes of the errors in the later notes, though their warnings about the method hold for the layer too.", "The remaining notes are on the crystal's structure and ground state.", "r²SCAN+rVV10 can choose the wrong magnetic order, or give one to a crystal that really has none."], "caution": "Some of these results are doubtful; see the notes after them.", "values": {"exfoliation_energy_meV_per_Å2": 24.8, "exfoliation_energy_meV_per_atom": 76, "layer_band_gap_eV": 0.22, "layer_gap_is_direct": false, "layer_least_direct_gap_eV": 0.36, "layer_valence_top_at": "a point near k = (0.23, 0.23)", "layer_conduction_bottom_at": "k = (0, 0.5)", "layer_band_gap_hse06_eV": 0.71, "layer_ionisation_energy_eV": 6.3, "layer_electron_affinity_eV": 6.08, "layer_magnetic_order": "antiferromagnetic", "layer_thickness_between_outermost_nuclei_Å": 3.13, "layer_strain_when_freed_percent": 0.0, "layer_spacing_in_the_crystal_Å": 6.06, "shortest_contact_between_layers_Å": 3.49}, "structure": {"free_layer": {"layer_group_in_its_standard_setting": "pm2m", "cell": {"a": 6.535, "b": 6.54, "gamma": 119.98}, "columns": ["element", "x", "y", "height_Å", "moment_within_its_sphere_μB"], "atoms": [["Nb", 0.0005, 0.001, 0.0, 0.0], ["Nb", 0.5005, 0.001, 0.0, 0.0], ["Mo", 0.495, 0.4899, 0.0, 0.27], ["Mo", 0.995, 0.4899, 0.0, -0.27], ["S", 0.3329, 0.1658, -1.565, 0.0], ["S", 0.8329, 0.1658, -1.565, 0.0], ["S", 0.3285, 0.657, -1.523, 0.0], ["S", 0.8285, 0.657, -1.523, 0.0], ["S", 0.3285, 0.657, 1.523, 0.0], ["S", 0.8285, 0.657, 1.523, 0.0], ["S", 0.3329, 0.1658, 1.565, 0.0], ["S", 0.8329, 0.1658, 1.565, 0.0]], "relaxed_in": "r²SCAN+rVV10"}, "bulk_crystal": {"cell": {"a": 5.665, "b": 3.268, "c": 6.349, "beta": 107.42}, "sites": [["Nb", "1a", 0, 0, 0], ["Mo", "1b", 0.4888, 0.5, 0.9996], ["S", "1a", 0.5717, 0, 0.7485], ["S", "1a", 0.7401, 0, 0.2505], ["S", "1b", 0.0777, 0.5, 0.7407], ["S", "1b", 0.2514, 0.5, 0.2578]], "relaxed_in": "r²SCAN+rVV10", "starting_structure": "a calculated one from the Materials Project"}}, "ground_state": {"method": "r²SCAN+rVV10", "program": "dft", "energy_above_hull_meV_per_atom": 13, "magnetic_order": "antiferromagnetic"}, "notes_on_the_results": {"notes": ["Where the edges lie is less sure than the gap, since other valleys may come close.", "In HSE06, by the DFT code, at the same positions and without spin–orbit coupling, the layer's gap is 0.71 eV. The crystal's gap in HSE06 is 0.60 eV.", "The cell given is the layer's magnetic one, with 2 times the area of its chemical cell.", "The remaining notes are on the crystal's structure and ground state.", "In r²SCAN+rVV10, a gap as narrow as this crystal's is often half the real one, or less."]}, "run_times": {"this_property": ["r²SCAN+rVV10 single point, 6 runs (12 atoms, spin-polarised): from 9 s (25 k-points, cell with vacuum) to 21 s (150 k-points) on 16 vCPUs (AMD EPYC), summing to 86 s.", "r²SCAN+rVV10 single point (12 atoms, 25 k-points, spin-polarised, cell with vacuum): 32 s on 4 vCPUs (AMD EPYC).", "r²SCAN+rVV10 relaxation in a fixed cell, 3 runs (12 atoms, 25 k-points, spin-polarised, cell with vacuum, 5 steps): 16 to 19 s each on 16 vCPUs (AMD EPYC), summing to 53 s.", "r²SCAN+rVV10 single point with band energies, 3 runs (12 atoms, 25 k-points, spin-polarised, cell with vacuum): from 19 s (bands at 27 k-points) to 28 s (bands at 49 k-points) on 16 vCPUs (AMD EPYC), summing to 69 s.", "HSE06 single point with band energies, 6 runs (12 atoms, spin-polarised): from 44 s (36 k-points, bands at 6 k-points) to 2.5 min (12 k-points, bands at 17 k-points) on 16 vCPUs (AMD EPYC), summing to 7.6 min.", "HSE06 single point with band energies (12 atoms, 12 k-points, bands at 8 k-points, spin-polarised): 70 s on 32 vCPUs (AMD EPYC).", "PBEsol+U single point, 2 runs (12 atoms, 9 k-points, spin-polarised, cell with vacuum): 11 to 15 s each on 4 vCPUs (AMD EPYC).", "PBEsol+U search for the lowest filling of the orbitals, 2 runs (12 atoms, spin-polarised, light settings): 26 s (16 k-points) and 38 s (9 k-points, cell with vacuum) on 4 vCPUs (AMD EPYC).", "PBEsol+U single point, 2 runs (12 atoms, 16 k-points, spin-polarised): 11 to 12 s each on 4 vCPUs (AMD EPYC).", "HSE06 single point with band energies (12 atoms, 36 k-points, bands at 16 k-points, spin-polarised): 80 s on 16 vCPUs (AMD EPYC).", "Together these used 4.1 vCPU-hours."]}}